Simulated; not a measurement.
{"formula": "MgBeSn2P4", "space_group": "I-4", "property": "point defect", "of": {"defect": "C on P's site"}, "method": {"name": "r²SCAN supercell at one k-point, searched from several starting structures in PBEsol, corrected for its size, and set against HSE06's band edges", "program": "VASP 6.6.1, with our DFT code for the band edges and the permittivity, and pydefect 0.10.1 for the correction", "known_error": "Twenty-four acceptors' levels were 0.26 eV from measured ones on average, and mostly too deep, and localised holes were up to 0.8 eV too deep; formation energies were 0.5 eV off for Schottky and Frenkel pairs, nearly all in halides, and a like calculation of neutral oxygen vacancies was 0.8 eV off."}, "notes": ["Charges from +1 to −1 were calculated, in a supercell of 48 atoms whose images lie 10.5 Å apart. There, at one mean-value k-point, away from Γ, VASP relaxed nine defect structures with PBEsol, and then, with r²SCAN, the best at each charge that the defect held. A relaxation stops, often at its first step in the second functional, once it is predicted to gain under 4 meV more in the first or 8 meV in the second, and that gain is counted. One that runs out of steps may have up to 50 meV left. The size correction (after Kumagai and Oba) uses a static permittivity of 11.4 to 11.7 by axis.", "Only the nearest neighbours are listed, so longer bonds may be left out.", "The remaining notes are on the crystal's structure and ground state.", "The gap in r²SCAN is typically 20 to 30% too narrow, by our tests."], "caution": "Some of these results are doubtful; see the notes after them.", "values": {"host_band_gap_eV": 1.88, "stable_charges": [0, -1], "further_charges_may_be_stable": true, "transition_levels": [{"charges": "0/-1", "above_valence_band_eV": 0.09, "below_conduction_band_eV": 1.79}], "formation_energy_with_fermi_level_at_valence_band_top_eV": {"+1": 4.05, "0": 3.38, "-1": 3.46}, "formation_energy_with_fermi_level_in_mid_gap_eV": 2.53, "growth_for_these_energies": {"favours_the_defect": "most", "chemical_potentials_from_elements_at_0_K_eV": {"C": 0.0, "P": -0.22}, "in_equilibrium_with": ["the phases into which the crystal would decompose, in its place", "elemental C", "elemental Sn", "solid MgSnP₂ from the Materials Project", "solid Mg₃P₂ from the Materials Project"]}, "unpaired_electrons": {"0": 1, "-1": 0}}, "structure": {"cell": {"a": 5.613, "c": 11.34}, "sites": [["Mg", "2a", 0, 0, 0], ["Be", "2c", 0, 0.5, 0.25], ["Sn", "2b", 0, 0, 0.5], ["Sn", "2d", 0, 0.5, 0.75], ["P", "8g", 0.2251, 0.2739, 0.1346]], "relaxed_in": "r²SCAN", "starting_structure": "a calculated one from the Open Quantum Materials Database"}, "ground_state": {"method": "r²SCAN", "program": "our DFT code", "energy_above_hull_meV_per_atom": 30, "magnetic_order": "none"}, "notes_on_the_results": {"notes": ["Aligned by the mean electrostatic potential, HSE06's valence-band top lies 0.28 eV below r²SCAN's, and its conduction-band bottom 0.14 eV above r²SCAN's, whose gap is 1.46 eV with the supercell's settings. These values leave out spin–orbit coupling, which narrows the ground state's gap by 0.02 eV. Unless it is said below, a deep level stays put while those edges move, so its depth changes by that edge's shift.", "At the level (0/−1) the hole is localised on a single C (one with 1 Be, 1 Mg and 2 Sn neighbours), though it is at the point of spreading. Its energy is taken from the orbital that it empties, in the distorted cell with that orbital filled, since r²SCAN would spread it out, and moves with the valence-band top from r²SCAN to HSE06. In our tests holes that spread this far over their neighbours came out 0.2 to 0.3 eV too deep in a cell of the usual size. So this acceptor may really be shallow. It isn't known whether the defect can turn positive, since no starting structure put a second hole into the first one's distortion.", "At a charge of −1, it has 1 Be at 1.83 Å, 2 Sn at 2.18 Å and 1 Mg at 2.19 Å, where P had 1 Be at 2.22 Å, 1 Mg at 2.51 Å and 2 Sn at 2.51 to 2.54 Å. At a charge of 0 the defect has the localised hole. 39% of its orbital is on one C, with 11% on one P nearby. The C's bond to Be, of 1.83 Å, lengthens by 0.11 Å, its 2 bonds to Sn, of 2.18 Å, lengthen by 0.05 Å, and its bond to Mg, of 2.19 Å, lengthens by 0.19 Å.", "At a charge of +1 it or the atoms near it can rearrange, but the best such structure that was found misses being stable by 0.68 eV where it comes nearest: it has 1 Be at 1.75 Å, 1 P at 1.83 Å, 1 Mg at 2.25 Å and 1 Sn at 2.25 Å, where P had 1 Be at 2.22 Å, 1 Mg at 2.51 Å and 2 Sn at 2.51 to 2.54 Å (of which 1 Sn is now 4.31 Å away), and lies 1.2 Å off the site, and one P atom has moved 0.8 Å towards the defect's site.", "These energies put the crystal 30 meV per atom above its competing phases of other formulas, which is within the functional's error, so it is taken as level with them, which narrows the chemical potentials' range or fixes them.", "These further numbers aren't settled. The distortion that traps the hole costs 0.46 eV, so that its light would peak at 1.33 eV."]}, "run_times": {"this_property": ["Our DFT code, r²SCAN single point (8 atoms, 4×4×4 k-mesh): 4 s on 4 vCPUs (AMD EPYC).", "Our DFT code, HSE06 single point with band energies (8 atoms, 75 k-points, bands at 3 k-points): 85 s on 16 vCPUs (Intel Xeon).", "Our DFT code, r²SCAN single point with band energies (8 atoms, 5×5×5 k-mesh, bands at 4 k-points): 6 s on 4 vCPUs (Intel Xeon 6975P-C).", "Our DFT code, r²SCAN DFPT Γ-point phonons, permittivity and Born charges with their ground state (8 atoms, 75 k-points, further k-points of its own for the field's response): 62 s on 4 vCPUs (Intel Xeon Platinum 8488C).", "pydefect, finite-size charge corrections, 11 runs: 2 to 3 s each on 4 vCPUs (Intel Xeon), summing to 24 s.", "Its runs, timed or not, include those on the perfect crystal, and any on an element, but not those behind its hull of competing phases."]}}